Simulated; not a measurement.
{"formula": "Rb2KScF6", "space_group": "I4/m", "property": "Seebeck coefficient against doping and temperature", "of": {"carriers": "electrons"}, "method": {"name": "Boltzmann equation at a constant relaxation time, on r²SCAN's bands with spin–orbit coupling", "program": "The DFT code and BoltzTraP2 26.3.1", "known_error": "In our only tests with gaps over 1 eV in r²SCAN, on three oxides and TiCoSb, whose gaps reach 2.2 eV, it fell short of all 14 measured coefficients, typically by a third."}, "notes": ["BoltzTraP2 interpolated the bands from 62 k-points that symmetry leaves distinct, and misses further points near the edges by about 2 meV.", "Each mass is that of one parabolic band with as many electrons and the same conductivity or Seebeck coefficient. The Seebeck mass is null where no such band was found.", "The values without an axis are for grains of all orientations side by side.", "While one sign of carrier conducts, the coefficient depends on how the relaxation time changes with energy, and not on its length. The second set of values has scattering in proportion to the density of states, which in doped crystals missed measurements by more, nearly always falling short, and sometimes had the wrong sign.", "The highest power factor is sought among the dopings of 10¹⁷ to 10²¹ per cm³ that give the coefficient the carriers' own sign, and leave the Fermi level within 0.5 eV of the gap.", "Doping only moves the Fermi level in the static crystal's bands, which is crude at 10²¹ per cm³. Phonon drag and polarons are left out, and whether the crystal can be so doped or so heated isn't calculated.", "The remaining notes are on the crystal's structure and ground state.", "The gap of a halide in r²SCAN is typically 25 to 35% too narrow, by our tests."], "structure": {"cell": {"a": 6.298, "c": 9.151}, "sites": [["Rb", "4d", 0, 0.5, 0.25], ["K", "2a", 0, 0, 0], ["Sc", "2b", 0, 0, 0.5], ["F", "4e", 0, 0, 0.2789], ["F", "8h", 0.2239, 0.3379, 0]], "relaxed_in": "r²SCAN", "starting_structure": "a measured one from the Crystallography Open Database"}, "values": {"net_doping_per_cm3": [1e+18, 1e+19, 1e+20, 1e+21], "seebeck_coefficient_microvolt_per_K": {"300 K": [-413, -222, -68, -1], "600 K": [-505, -309, -133, -42], "900 K": [-610, -414, -229, -101]}, "seebeck_coefficient_with_scattering_by_density_of_states_microvolt_per_K": {"300 K": [-365, -180, -44, 85], "600 K": [-459, -265, -92, 27], "900 K": [-560, -363, -178, -35]}, "seebeck_coefficient_by_axis_microvolt_per_K": {"a": {"300 K": [-413, -222, -69, 2], "600 K": [-506, -311, -135, -42], "900 K": [-612, -415, -231, -102]}, "c": {"300 K": [-413, -222, -65, -8], "600 K": [-502, -306, -128, -40], "900 K": [-607, -410, -225, -99]}}, "conductivity_over_relaxation_time_1e18_per_ohm_m_s": {"300 K": [0.052, 0.52, 5.2, 12], "600 K": [0.045, 0.45, 3.8, 11], "900 K": [0.02, 0.2, 1.7, 7.5]}, "conductivity_over_relaxation_time_by_axis_1e18_per_ohm_m_s": {"a": {"300 K": [0.054, 0.54, 5.4, 13], "600 K": [0.047, 0.46, 3.9, 11], "900 K": [0.021, 0.21, 1.8, 7.9]}, "c": {"300 K": [0.049, 0.49, 4.9, 10], "600 K": [0.042, 0.42, 3.4, 9.1], "900 K": [0.018, 0.18, 1.5, 6.6]}}, "fermi_level_above_the_conduction_band_bottom_eV": {"300 K": [-0.06, 0.01, 0.14, 0.36], "600 K": [-0.18, -0.05, 0.1, 0.28], "900 K": [-0.37, -0.19, -0.01, 0.19]}, "conductivity_mass_in_electron_masses": {"300 K": [0.54, 0.54, 0.54, 2.3], "600 K": [0.62, 0.63, 0.75, 2.7], "900 K": [1.4, 1.4, 1.7, 3.8]}, "seebeck_mass_in_electron_masses": {"300 K": [0.54, 0.54, 0.5, null], "600 K": [0.55, 0.55, 0.56, 0.7], "900 K": [0.83, 0.83, 0.88, 1.2]}, "highest_power_factor_over_relaxation_time_1e10_W_per_m_K2_s": {"300 K": 3.1, "600 K": 6.9, "900 K": 9.8}, "doping_at_that_power_factor_per_cm3": {"300 K": 4e+19, "600 K": 7e+19, "900 K": 2e+20}, "seebeck_coefficient_at_that_power_factor_microvolt_per_K": {"300 K": -130, "600 K": -162, "900 K": -172}, "gap_of_these_bands_eV": 7.55}, "ground_state": {"method": "r²SCAN", "program": "dft", "energy_above_hull_meV_per_atom": 0, "magnetic_order": "none"}, "notes_on_the_results": {"notes": ["The bands have a gap of 7.55 eV, against a gap of 7.55 eV without spin–orbit coupling.", "Within 0.3 eV of their bottom, the conduction bands have minima at Γ (one valley)."]}, "run_times": {"this_property": ["r²SCAN+SOC single point with band energies, 3 runs (10 atoms, 4×4×4 k-mesh): from 9 s (bands at 15 k-points) to 15 s (bands at 51 k-points) on 16 vCPUs (AMD EPYC), summing to 34 s.", "BoltzTraP2, band interpolation and Boltzmann transport (10 atoms, 17 bands, 62 irreducible k-points): 8 s on 4 vCPUs (AMD EPYC).", "BoltzTraP2, band interpolation and search for valleys (10 atoms, 17 bands, 62 irreducible k-points): 3 s on 4 vCPUs (AMD EPYC).", "Together these used 9.8 vCPU-minutes."]}}